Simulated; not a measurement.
{"material": "amorphous Zr₄₇Hf₄₀Sc₁₃ oxide", "family": "amorphous high-κ oxides", "design": {"base": "Zr", "second": "Hf", "second_percent": 40, "third": "Sc", "third_percent": 13, "fourth": null, "fourth_percent": 0, "nitrogen": 0}, "nominal_atomic_percent": {"Hf": 13.63, "O": 65.93, "Sc": 4.43, "Zr": 16.01}, "method": "One cell of this glass, which learned potentials quenched from the melt and DFT then relaxed. One cell's values scatter about the glass's. Springs kept the hot anions from pairing. So fast a quench leaves more disorder than a real glass has, and the composition may really crystallise or unmix. VASP then calculated the cells in r²SCAN+rVV10 at one k-point, without spin. A cell counts as relaxed if no force is over 0.15 eV/Å. A learned potential proposes how the ions follow a strain or a field, and directions in which it slides are pinned. That can leave one cell's modulus a fifth too high. The moduli are Voigt's averages, an upper bound. Neighbours are counted within 1.32 times the cation's usual distance to its three nearest anions, and their means are over the cations. The mean bond length averages each kind of bond's median. The formation energy is from the elements' crystals and molecules, whose runs had their own cutoff and k-meshes, with no correction. The electrons' responses are plain r²SCAN's. The spectrum is of independent electrons on a finer mesh, with the empty bands raised by HSE06's shift. Tauc's line is fitted where α is 30,000 to 200,000 per cm, and no gap is given where it ends well below the cells' lowest transitions. The index is at 633 nm, from ε∞ in a finite field, with that spectrum's dispersion.", "check_against_measurements": {"summary": "Against measurements on dense films and bulk glasses of oxides and oxynitrides, this method's mean error, and its root-mean-square error in a change, were: density 1% low and 5% (45 cases); Young's modulus 18% low and 21% (29 cases); index 1% high and 3% (34 cases); dielectric constant κ 3% low and 37% (76 cases); Tauc gap 13% low and 23% (31 cases, and 1 with no value). Over amorphous materials of all sorts, they were 1% high and 2% for 50 bond lengths, and 1% high and 13% for 53 coordination numbers. No formation energy or thermal conductivity was compared.", "properties": {"density": {"bar": "met", "least_change_taken_as_resolved": "12%"}, "Young's modulus": {"bar": "missed, with an error in a change of 21% (23% among films), against a bar of 11% and 64% for predicting no change", "least_change_taken_as_resolved": "26%"}, "refractive index": {"bar": "missed, with an error in a change of 4.1% among films, against a bar of 3.5% and 19% for predicting no change", "least_change_taken_as_resolved": "7%"}, "dielectric constant κ": {"bar": "missed, with an error in a change of 37% (45% among films), against a bar of 15% and 90% for predicting no change", "least_change_taken_as_resolved": "57%"}, "Tauc gap": {"bar": "missed, with an error in a change of 23%, against a bar of 9% and 39% for predicting no change", "least_change_taken_as_resolved": "26%"}, "mean bond length": {"bar": "missed, with an error in a change of 2.7% among films, against a bar of 2% and 22% for predicting no change", "least_change_taken_as_resolved": "4%"}, "mean coordination number": {"bar": "missed, with an error in a change of 13% (15% among films), against a bar of 10% and 69% for predicting no change", "least_change_taken_as_resolved": "17%"}}}, "known_limit": "In the comparison with measurements, five of nine films with much La or Zr had a calculated κ of 1.6 to 1.8 times the measured one, though two of LaLuO₃ had a third too little. So a rise in κ that comes from adding either may not be real.", "atoms_in_the_cell": {"Hf": 14, "O": 66, "Sc": 4, "Zr": 16}, "density_g_per_cm3": 7.065, "youngs_modulus_gpa": 160.912, "mean_coordination": 6.559, "mean_bond_length_angstrom": 2.129, "formation_energy_ev_per_atom": -3.71, "bulk_modulus_gpa": 147.519, "shear_modulus_gpa": 61.035, "failures": [], "structure_from_the_learned_potential": {"cubic_cell_side_angstrom": 10.731, "positions_angstrom": {"Hf": [[6.593, 6.861, 8.155], [3.043, 2.314, 7.814], [2.199, 4.569, 4.95], [5.146, 8.953, 4.664], [6.976, 6.402, 3.907], [9.81, 1.385, 2.931], [8.914, 1.586, 6.738], [5.485, 9.894, 10.222], [3.64, 9.678, 7.404], [10.489, 6.78, 3.814], [6.075, 1.921, 8.615], [6.053, 4.092, 6.086], [3.631, 3.158, 2.276], [7.089, 7.164, 0.676]], "O": [[5.344, 2.291, 3.325], [5.351, 8.236, 6.881], [6.828, 3.771, 7.981], [8.136, 3.524, 0.254], [10.427, 1.443, 9.953], [3.156, 4.965, 3.139], [2.517, 2.653, 3.986], [2.733, 3.995, 0.604], [10.262, 2.037, 4.986], [0.697, 7.304, 10.12], [10.493, 4.466, 10.071], [9.34, 8.171, 2.717], [7.66, 5.518, 1.991], [1.651, 9.07, 7.99], [1.383, 9.818, 0.143], [10.414, 8.322, 5.293], [10.132, 0.024, 7.082], [10.723, 6.048, 1.97], [6.097, 10.425, 3.613], [8.206, 8.206, 7.482], [2.704, 1.513, 1.364], [1.902, 3.628, 8.862], [0.266, 4.767, 4.503], [2.424, 0.587, 6.734], [7.511, 2.653, 5.483], [2.879, 6.195, 9.484], [1.058, 0.381, 3.384], [4.809, 6.924, 4.318], [1.857, 3.063, 6.347], [5.255, 3.863, 1.195], [4.172, 4.605, 5.647], [4.64, 10.568, 5.714], [6.494, 4.463, 4.039], [8.182, 1.728, 8.646], [4.017, 9.658, 0.794], [6.544, 6.043, 6.128], [9.705, 10.466, 1.56], [5.028, 2.273, 6.658], [4.497, 3.056, 9.198], [3.586, 9.137, 3.351], [6.421, 0.991, 10.365], [6.517, 8.249, 9.622], [1.634, 8.224, 1.931], [9.517, 3.535, 7.127], [10.711, 6.672, 7.647], [3.127, 8.342, 5.947], [2.205, 1.135, 9.258], [6.122, 5.858, 10.259], [2.212, 5.865, 6.803], [8.815, 6.003, 4.613], [7.261, 9.593, 0.761], [7.914, 1.372, 2.001], [0.111, 2.74, 1.575], [8.891, 10.692, 4.173], [7.394, 0.247, 6.372], [4.894, 0.262, 8.462], [3.818, 6.778, 1.003], [8.937, 3.415, 3.068], [1.758, 6.765, 4.391], [8.296, 5.882, 8.702], [4.899, 5.693, 8.08], [6.464, 7.835, 2.471], [7.287, 8.444, 4.725], [3.978, 8.732, 9.173], [9.722, 9.521, 9.771], [8.98, 7.235, 0.176]], "Sc": [[9.489, 7.587, 8.928], [9.279, 4.043, 5.027], [8.495, 0.635, 0.03], [1.232, 7.73, 6.426]], "Zr": [[1.404, 2.53, 10.639], [8.717, 9.29, 5.918], [3.191, 7.056, 2.892], [8.662, 3.921, 8.986], [5.988, 1.162, 5.011], [4.354, 4.908, 10.196], [6.905, 3.325, 2.244], [0.541, 10.574, 8.95], [4.159, 6.531, 6.409], [10.445, 8.514, 0.94], [1.472, 1.392, 5.126], [1.148, 5.541, 8.819], [9.701, 4.481, 1.339], [2.459, 10.283, 1.981], [2.669, 8.004, 10.502], [7.815, 9.66, 2.728]]}}, "structure_relaxed_by_dft": {"cubic_cell_side_angstrom": 10.688, "positions_angstrom": {"Hf": [[6.497, 6.762, 8.187], [3.18, 2.216, 7.765], [2.146, 4.499, 4.959], [5.037, 8.942, 4.474], [6.917, 6.421, 3.936], [9.778, 1.46, 2.907], [8.976, 1.646, 6.66], [5.445, 9.878, 10.203], [3.702, 9.582, 7.378], [10.399, 6.796, 3.845], [6.278, 1.713, 8.34], [5.994, 4.061, 6.05], [3.611, 3.15, 2.277], [6.951, 7.136, 0.713]], "O": [[5.345, 2.316, 3.332], [5.264, 8.092, 7.049], [6.909, 3.648, 7.875], [8.143, 3.631, 0.272], [10.44, 1.353, 10.068], [3.035, 4.941, 3.111], [2.508, 2.613, 3.973], [2.74, 4.011, 0.61], [10.246, 2.069, 4.929], [0.666, 7.216, 10.075], [10.573, 4.356, 10.015], [9.215, 8.154, 2.772], [7.559, 5.553, 2.025], [1.675, 9.017, 7.962], [1.348, 9.738, 0.125], [10.293, 8.352, 5.32], [10.142, 0.039, 7.031], [10.622, 6.156, 1.948], [5.947, 10.416, 3.424], [8.115, 8.185, 7.503], [2.656, 1.548, 1.342], [2.182, 3.677, 8.835], [0.235, 4.766, 4.398], [2.552, 0.523, 6.63], [7.558, 2.679, 5.427], [2.943, 6.196, 9.421], [0.977, 0.398, 3.36], [4.75, 6.887, 4.277], [1.862, 2.988, 6.358], [5.229, 3.807, 1.136], [4.121, 4.568, 5.538], [4.86, 10.433, 5.738], [6.472, 4.471, 4.04], [8.381, 1.767, 8.653], [3.991, 9.733, 0.835], [6.478, 6.037, 6.093], [9.64, 10.394, 1.67], [5.059, 2.224, 6.51], [4.664, 2.882, 9.078], [3.429, 9.131, 3.316], [6.549, 0.908, 10.166], [6.429, 8.195, 9.625], [1.578, 8.172, 1.909], [9.595, 3.562, 7.082], [10.677, 6.648, 7.599], [3.147, 8.32, 5.863], [2.153, 1.153, 9.171], [6.034, 5.815, 10.164], [2.203, 5.831, 6.764], [8.752, 6.027, 4.671], [7.204, 9.528, 0.787], [7.893, 1.4, 1.956], [0.132, 2.773, 1.614], [8.484, 0.206, 4.358], [7.282, 0.438, 6.728], [4.791, 0.29, 8.443], [3.836, 6.857, 1.053], [8.895, 3.462, 3.039], [1.679, 6.777, 4.426], [8.266, 5.833, 8.645], [4.905, 5.437, 7.934], [6.355, 7.864, 2.52], [7.186, 8.497, 4.758], [3.942, 8.746, 9.211], [9.644, 9.462, 9.763], [8.854, 7.165, 0.193]], "Sc": [[9.429, 7.51, 8.905], [9.214, 4.083, 5.011], [8.527, 0.55, 0.002], [1.228, 7.73, 6.388]], "Zr": [[1.408, 2.568, 10.56], [8.613, 9.286, 5.988], [3.089, 6.996, 2.878], [8.676, 3.89, 8.95], [6.152, 1.099, 4.915], [4.337, 4.69, 10.012], [6.868, 3.356, 2.23], [0.56, 10.503, 8.941], [4.147, 6.488, 6.336], [10.351, 8.392, 0.969], [1.484, 1.341, 5.124], [1.22, 5.515, 8.746], [9.681, 4.5, 1.343], [2.368, 10.27, 1.929], [2.648, 7.947, 10.479], [7.745, 9.672, 2.728]]}}, "run_times": ["melt and quench on the learned potential PET-MAD-S 1.6 (with VASP's single points, to correct its pressure), 6 runs (97 to 102 atoms): 8,194 to 12,671 s each on 4 vCPUs (AMD EPYC).", "r²SCAN+rVV10 relaxation in VASP, 6 runs (97 to 102 atoms): 591 to 2,123 s each on 16 vCPUs (AMD EPYC, Intel Xeon).", "r²SCAN response to a field in VASP, 4 runs (97 to 102 atoms): 1,124 to 5,364 s each on 16 vCPUs (AMD EPYC, Intel Xeon).", "r²SCAN+rVV10 force constants in VASP, 4 runs (97 to 102 atoms): 554 to 2,565 s each on 16 vCPUs (AMD EPYC, Intel Xeon).", "r²SCAN+rVV10 elastic constants in VASP, 6 runs (97 to 102 atoms): 1,121 to 1,896 s each on 16 vCPUs (AMD EPYC, Intel Xeon).", "HSE06 levels in VASP, 4 runs (97 to 102 atoms): 191 to 422 s each on 16 vCPUs (AMD EPYC, Intel Xeon).", "r²SCAN optical spectrum in VASP, 4 runs (97 to 102 atoms): 571 to 1,527 s each on 16 vCPUs (AMD EPYC, Intel Xeon)."]}